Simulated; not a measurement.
{"formula": "InAlN2", "space_group": "Pmc2_1", "property": "elastic stiffness", "method": {"name": "r²SCAN, from the stresses under strains of about 1% with the atoms relaxed, at 0 K", "program": "dft", "known_error": "In our tests of r²SCAN on semiconductors and insulators without moments, the bulk modulus was typically 6% from the measured one (167 crystals), and the shear modulus 4%, mostly too high (57)."}, "notes": ["The constants are the independent ones, in Voigt's notation, with x along a and y in the plane of a and b.", "The first three moduli are a polycrystal's, as Hill's means of Reuss's and Voigt's bounds, and they give the sound speeds and the Debye temperature. The hydrostatic bulk modulus is a single crystal's, in the limit of zero pressure. The minimum conductivity is Cahill's estimate of what vibrations alone would carry in the same solid fully disordered, at high temperature, and isn't the crystal's.", "An elastically stable crystal can still have unstable vibrations.", "The remaining notes are on the crystal's structure and ground state.", "The gap in r²SCAN is typically 20 to 30% too narrow, by our tests."], "values": {"bulk_modulus_GPa": 172, "shear_modulus_GPa": 85.4, "young_modulus_GPa": 220, "poisson_ratio": 0.29, "elastically_stable": true, "elastic_constants_GPa": {"C11": 295, "C12": 117, "C13": 93.8, "C22": 297, "C23": 106, "C33": 326, "C44": 79.8, "C55": 76.7, "C66": 74.9}, "density_g_per_cm3": 5.52, "hydrostatic_bulk_modulus_GPa": 172, "bulk_modulus_bounds_GPa": [172, 172], "shear_modulus_bounds_GPa": [84.5, 86.3], "universal_anisotropy_index": 0.11, "bulk_over_shear_modulus": 2.02, "young_moduli_along_x_y_z_GPa": [239, 235, 277], "linear_compressibilities_along_x_y_z_per_TPa": [2.05, 1.89, 1.86], "longitudinal_sound_speed_km_per_s": 7.2, "transverse_sound_speed_km_per_s": 3.93, "mean_sound_speed_km_per_s": 4.39, "debye_temperature_K": 559, "minimum_lattice_thermal_conductivity_W_per_m_K": 1.5}, "structure": {"cell": {"a": 3.294, "b": 5.771, "c": 5.372}, "sites": [["In", "2a", 0, 0.176, 0], ["Al", "2b", 0.5, 0.3394, 0.4984], ["N", "2a", 0, 0.1893, 0.5937], ["N", "2b", 0.5, 0.3659, 0.1484]], "relaxed_in": "r²SCAN", "starting_structure": "an ordered model of a disordered alloy, made by putting other elements into a structure from the Materials Project or the Crystallography Open Database and relaxing it with the learned potential PET-OMat"}, "ground_state": {"method": "r²SCAN", "program": "dft", "energy_above_hull_meV_per_atom": 39, "magnetic_order": "none"}, "notes_on_the_results": {"notes": ["The remaining notes are on the crystal's structure and ground state.", "Another structure of this formula, one from the Materials Project in space group Pna2_1, lies 26 meV per atom below the crystal."]}, "run_times": {"this_property": ["r²SCAN relaxation in a fixed cell for the elastic constants, 7 runs (8 atoms, 168 k-points): from 8 s (1 step) to 19 s (4 steps) on 4 vCPUs (AMD EPYC), summing to 1.9 min."]}}